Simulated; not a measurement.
{"formula": "V5Fe5Si6", "space_group": "Amm2", "property": "electric field gradients and quadrupole couplings", "method": {"name": "r²SCAN", "program": "dft", "known_error": "In our tests on 74 crystals, none a known magnet or with a U, 83 quadrupole couplings lay typically 10% from the measured ones, but small ones can be far off, and in four salts with nearly degenerate d orbitals Fe's Mössbauer splittings were mostly 1.6 to 3 times too large."}, "notes": ["The gradients are for atoms at rest. Vzz is the tensor's principal value of largest size. A coupling is the size of eQVzz/h, for the isotope's tabulated quadrupole moment Q (Stone, IAEA, INDC(NDS)-0833, 2021). A site's number counts its element's sites in the structure's order.", "The remaining notes are on the crystal's structure and ground state.", "r²SCAN puts the magnetic metals Cr, Fe and Co too low in energy beside many of their compounds, so one that has been made can seem unstable, most of all where that element is among its competing phases.", "r²SCAN can give a metal moments that are too large, or that the real one lacks, and can choose the wrong order."], "caution": "Some of these results are doubtful; see the notes after them.", "values": {"sites": {"V1": {"Vzz_1e21_V_per_m2": -0.84, "asymmetry": 0.33, "Vzz_axis": "towards a neighbouring Si", "isotope": "51V", "quadrupole_coupling_size_MHz": 1.06, "highest_NQR_line_MHz": 0.224}, "V2": {"Vzz_1e21_V_per_m2": -2.23, "asymmetry": 0.53, "isotope": "51V", "quadrupole_coupling_size_MHz": 2.81, "highest_NQR_line_MHz": 0.584}, "V3": {"Vzz_1e21_V_per_m2": -2.75, "asymmetry": 0.61, "isotope": "51V", "quadrupole_coupling_size_MHz": 3.46, "highest_NQR_line_MHz": 0.711}, "Fe1": {"Vzz_1e21_V_per_m2": 2.0, "asymmetry": 0.95}, "Fe2": {"Vzz_1e21_V_per_m2": -3.34, "asymmetry": 0.27}, "Si1": {"Vzz_1e21_V_per_m2": 4.03, "asymmetry": 0.23}, "Si2": {"Vzz_1e21_V_per_m2": 2.8, "asymmetry": 0.33}, "Si3": {"Vzz_1e21_V_per_m2": 3.7, "asymmetry": 0.05}, "Si4": {"Vzz_1e21_V_per_m2": 2.72, "asymmetry": 0.33}}}, "structure": {"cell": {"a": 4.678, "b": 11.834, "c": 6.993}, "sites": [["V", "2a", 0, 0, 0], ["V", "4d", 0, 0.1157, 0.3583], ["V", "4e", 0.5, 0.1068, 0.1325], ["Fe", "2b", 0.5, 0, 0.4909], ["Fe", "8f", 0.2496, 0.1688, 0.75], ["Si", "2a", 0, 0, 0.6456], ["Si", "2b", 0.5, 0, 0.8325], ["Si", "4d", 0, 0.2036, 0.0438], ["Si", "4e", 0.5, 0.1992, 0.4525]], "relaxed_in": "r²SCAN", "starting_structure": "a calculated one from the Materials Project"}, "ground_state": {"method": "r²SCAN", "program": "dft", "energy_above_hull_meV_per_atom": 25, "magnetic_order": "ferrimagnetic", "kind_of_order_is_decided_in_this_method": false}, "notes_on_the_results": {"notes": ["By Löwdin's projections, V1's d orbitals hold 4.06 electrons, and dxy + dx²−y² − (dxz + dyz)/2 − dz² is −0.09, with z along the axis of Vzz; V2's d orbitals hold 4.06 electrons, and dxy + dx²−y² − (dxz + dyz)/2 − dz² is −0.12, with z along the axis of Vzz; V3's d orbitals hold 4.03 electrons, and dxy + dx²−y² − (dxz + dyz)/2 − dz² is −0.16, with z along the axis of Vzz. These counts move charge from anions to cations, so they compare only between sites with like neighbours, and to about 0.03 electron. A positive imbalance makes Vzz more positive, but uneven p orbitals, which aren't counted, often outweigh it.", "At Fe1, Fe2, Si1, Si2, Si3 and Si4, a coarser mesh of k-points may change the gradient by up to a quarter, or by 0.04 × 10²¹ V/m² where it is small.", "The gradients are those of the magnetic state, whose order, uneven filling of the orbitals or slight distortion can give a site a gradient or an asymmetry that the structure's symmetry forbids. Where it makes a site's atoms differ, the largest is given. Vzz runs from −2.23 to −1.48 at V2, from −2.75 to −2.53 at V3, from −3.34 to −2.66 at Fe2, from +3.52 to +3.70 at Si3 and from +2.25 to +2.72 at Si4. An NQR line leaves out the hyperfine field of that order, which would split it.", "Where the asymmetry is near 1, Vzz's sign and axis say little.", "The remaining notes are on the crystal's structure and ground state.", "The magnetic order is undecided, since the lowest states are too close to rank with confidence.", "In its magnetic order, a distortion shifts atoms by up to 0.02 Å, which is averaged out in the structure that is given."]}, "run_times": {"this_property": ["r²SCAN single point with electric field gradients, 2 runs (16 atoms, spin-polarised): 2.5 min (504 k-points) and 5.0 min (960 k-points) on 16 vCPUs (AMD EPYC).", "r²SCAN single point (16 atoms, 504 k-points, spin-polarised): 2.7 min on 16 vCPUs (AMD EPYC).", "Together these used 2.7 vCPU-hours."]}}